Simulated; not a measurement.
{"formula": "YCo2SiC", "space_group": "Cmcm", "property": "electric field gradients and quadrupole couplings", "method": {"name": "r²SCAN", "program": "dft", "known_error": "In our tests on 74 crystals, 83 quadrupole couplings of various elements lay typically 10% from the measured ones, and within 25% four times in five, though small ones can be far off."}, "notes": ["The gradients are for atoms at rest. Vzz is the tensor's principal value of largest size. A coupling is the size of eQVzz/h, for the isotope's tabulated quadrupole moment Q (Stone, IAEA, INDC(NDS)-0833, 2021)."], "caution": "Some of these results are doubtful; see the notes after them.", "structure": {"cell": {"a": 3.712, "b": 10.397, "c": 6.664}, "sites": [["Y", "4c", 0, 0.4479, 0.25], ["Co", "8f", 0, 0.1635, 0.0564], ["Si", "4c", 0, 0.7274, 0.25], ["C", "4a", 0, 0, 0]], "relaxed_in": "r²SCAN", "starting_structure": "a calculated one from the Alexandria database"}, "values": {"sites": {"Y": {"Vzz_1e21_V_per_m2": -3.19, "asymmetry": 0.66}, "Co": {"Vzz_1e21_V_per_m2": 4.54, "asymmetry": 0.26, "Vzz_axis": "along b (towards a neighbouring C)", "isotope": "59Co", "quadrupole_coupling_size_MHz": 46.1, "highest_NQR_line_MHz": 9.82}, "Si": {"Vzz_1e21_V_per_m2": 2.29, "asymmetry": 0.15}, "C": {"Vzz_1e21_V_per_m2": -2.94, "asymmetry": 0.5}}}, "ground_state": {"method": "r²SCAN", "program": "dft", "energy_above_hull_meV_per_atom": 0, "magnetic_order": "none"}, "notes_on_the_results": {"notes": ["By Löwdin's projections, Co's d orbitals hold 7.88 electrons, and dxy + dx²−y² − (dxz + dyz)/2 − dz² is +0.35, with z along the axis of Vzz. These counts move charge from anions to cations, so they compare only between sites with like neighbours, and to about 0.03 electron. A positive imbalance makes Vzz more positive, but uneven p orbitals, which aren't counted, often outweigh it.", "At Y, Si and C, a coarser mesh of k-points may change the gradient by up to a quarter, or by 0.04 × 10²¹ V/m² where it is small."]}, "run_times": {"this_property": ["r²SCAN single point with electric field gradients, 2 runs (10 atoms): 15 s (1,470 k-points) and 27 s (3,072 k-points) on 16 vCPUs (AMD EPYC).", "r²SCAN single point (10 atoms, 750 k-points): 40 s on 4 vCPUs (AMD EPYC).", "Together these used 14 vCPU-minutes."]}}